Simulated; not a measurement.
{"formula": "Sc4Zr2Sn3N3", "space_group": "C2/c", "property": "Bader charges", "method": {"name": "r²SCAN, with Bader's analysis of the density", "program": "our DFT code", "known_error": "In our tests on over 100 crystals, our DFT code's and VASP's mean charges of an element differed by 0.01 e in the median, and by about 0.3 e at most, in perchlorates, where our DFT code's match a calculation with all the electrons."}, "notes": ["A Bader charge is not an oxidation state: in a salt it's usually smaller, and in an alloy it also counts how the atoms share the space.", "Our own script averages the atoms' charges, and gives any maximum of the density on a bond between two like atoms of a non-metal or metalloid to those atoms.", "Electrons between the atoms, as in an electride, count as an atom's unless the density has a maximum there.", "The values leave out spin–orbit coupling."], "structure": {"cell": {"a": 9.926, "b": 5.736, "c": 14.776, "beta": 102.9}, "sites": [["Sc", "8f", 0.1108, 0.0809, 0.0825], ["Sc", "8f", 0.2215, 0.0847, 0.4175], ["Zr", "8f", 0.0567, 0.4163, 0.9182], ["Sn", "4e", 0, 0.9154, 0.25], ["Sn", "8f", 0.166, 0.4171, 0.2498], ["N", "4c", 0.25, 0.25, 0], ["N", "8f", 0.0842, 0.2473, 0.5]], "relaxed_in": "r²SCAN", "starting_structure": "a calculated one from the Open Quantum Materials Database"}, "values": {"mean_charges_e": {"Sc": 1.57, "Zr": 1.53, "Sn": -1.09, "N": -2.02}, "mean_basin_volumes_Å3": {"Sc": 10.7, "Zr": 14.8, "Sn": 29.9, "N": 14.2}}, "ground_state": {"method": "r²SCAN", "program": "our DFT code", "energy_above_hull_meV_per_atom": 59, "magnetic_order": "none"}, "run_times": {"this_property": ["Our DFT code, r²SCAN single point with Bader charges (24 atoms, 243 k-points): 30 s on 16 vCPUs (AMD EPYC)."]}}